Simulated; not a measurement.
{"formula": "W2O3(PO4)2", "space_group": "Pnma", "property": "lattice thermal conductivity", "of": {"temperature_K": 300}, "method": {"name": "the phonons' Boltzmann equation with three-phonon, four-phonon and isotope scattering, and wave-like tunnelling between branches, on forces from r²SCAN", "program": "The DFT code, phono3py 4.13 and FourPhonon 1.3, with our own scripts for the force constants", "known_error": "In our test of r²SCAN near 300 K on 44 crystals that are bonded in three dimensions, it lay typically 13% above single crystals' measured values and 50% above polycrystals', and one in ten was off by a factor of 2."}, "notes": ["The crystal is taken as perfectly ordered, and any mixing of its elements on one kind of site, as in a solid solution, would usually lower the conductivity, and greatly if their masses differ widely.", "The conductivity is a mean over directions, for the perfect lattice as it is at 0 K, whether or not that survives to this temperature.", "The force constants were fitted to the forces in 36 randomly displaced supercells, with Born charges found by perturbation theory with r²SCAN.", "The strongest bonds set the cubic forces' share, which says little of a loosely held atom.", "The carriers' medians are weighted by the heat that each mode carries, and that of the free path needn't be the product of the other two. These medians follow whichever modes still carry the heat, so more scattering can raise them.", "The carriers' speed along a direction is only its part that way, and the figures that name no direction are of the mean.", "Branches are counted from the lowest at each wavevector.", "The phonons' mesh has 75 wavevectors, and a listed mode's share of the heat is that of all its equivalent wavevectors together. The modes nearest Γ also stand for the longer waves that the mesh misses, so their shares, and those of the lowest frequencies, depend on the mesh. The four-phonon rates are sampled at random, so the lifetime and share of a mode that is scattered mostly that way can be far off.", "Tunnelling between branches is in the conductivity, and is left out of the shares of the heat and of the medians.", "An element's sites are numbered in the order in which the structure lists them.", "Wavevectors q are in the reciprocal axes of the conventional cell.", "The values leave out spin–orbit coupling.", "The remaining notes are on the crystal's structure and ground state.", "The gap in r²SCAN is typically 20 to 30% too narrow, by our tests."], "values": {"conductivity_W_per_m_K": 3.0, "conductivity_by_axis_W_per_m_K": {"a": 1.9, "b": 4.9, "c": 2.2}, "isotopically_pure_conductivity_W_per_m_K": 3.1, "conductivity_in_100_nm_grains_W_per_m_K": 2.4, "conductivity_by_axis_within_one_100_nm_grain_W_per_m_K": {"a": 1.3, "b": 4.2, "c": 1.7}, "frequency_below_which_heat_is_carried_in_100_nm_grains_cm-1": {"50%": 76, "90%": 340}, "percent_of_heat_by_the_lowest_three_branches_in_100_nm_grains": 37, "lattice_thermal_diffusivity_mm2_per_s": 1.5, "isochoric_heat_capacity_MJ_per_m3_K": 2.05, "heat_carriers": {"median_free_path_nm": 16, "median_speed_km_per_s": 2.1, "median_lifetime_ps": 8.3, "percent_of_heat_capacity_that_carries_half_the_heat": 1.7}, "heat_carriers_along_the_best_direction": {"median_speed_km_per_s": 1.9, "median_lifetime_ps": 3.6, "percent_of_heat_capacity_that_carries_half_the_heat": 2.2}, "heat_carriers_along_the_worst_direction": {"median_speed_km_per_s": 1.8, "median_lifetime_ps": 30, "percent_of_heat_capacity_that_carries_half_the_heat": 0.16}, "frequency_below_which_heat_is_carried_cm-1": {"50%": 59, "90%": 244}, "percent_of_heat_by_frequency_cm-1": {"0 to 50": 45, "50 to 100": 26, "100 to 150": 11, "150 to 200": 6, "200 to 250": 2, "250 to 300": 2, "300 to 350": 1, "350 to 400": 3, "over 400": 4}, "percent_of_heat_by_branch": {"1": 22, "2": 18, "3": 8, "4": 4, "5": 2, "6": 2, "7 to 180": 44}, "modes_that_carry_the_most_heat": [{"branch": 1, "at": "q = (1/3, 0, 0)", "equivalent_wavevectors": 2, "frequency_cm-1": 18, "speed_km_per_s": 2.3, "lifetime_ps": 88, "percent_of_heat": 3.8}, {"branch": 1, "at": "q = (0, 1/5, 0)", "equivalent_wavevectors": 2, "frequency_cm-1": 25, "speed_km_per_s": 2.5, "lifetime_ps": 46, "percent_of_heat": 3.7}, {"branch": 2, "at": "q = (0, 0, 1/5)", "equivalent_wavevectors": 2, "frequency_cm-1": 24, "speed_km_per_s": 2.9, "lifetime_ps": 44, "percent_of_heat": 3.4}, {"branch": 1, "at": "q = (1/3, 0, 1/5)", "equivalent_wavevectors": 4, "frequency_cm-1": 24, "speed_km_per_s": 2.1, "lifetime_ps": 42, "percent_of_heat": 3.1}, {"branch": 1, "at": "q = (0, 1/5, 1/5)", "equivalent_wavevectors": 4, "frequency_cm-1": 34, "speed_km_per_s": 2.5, "lifetime_ps": 24, "percent_of_heat": 3.0}, {"branch": 1, "at": "q = (1/3, 1/5, 1/5)", "equivalent_wavevectors": 8, "frequency_cm-1": 35, "speed_km_per_s": 2.1, "lifetime_ps": 19, "percent_of_heat": 2.8}, {"branch": 2, "at": "q = (1/3, 1/5, 1/5)", "equivalent_wavevectors": 8, "frequency_cm-1": 44, "speed_km_per_s": 2.5, "lifetime_ps": 12, "percent_of_heat": 2.5}, {"branch": 2, "at": "q = (1/3, 0, 1/5)", "equivalent_wavevectors": 4, "frequency_cm-1": 27, "speed_km_per_s": 2.0, "lifetime_ps": 36, "percent_of_heat": 2.3}], "heat_capacity_weighted_anharmonic_linewidth_percent_of_frequency": 1.8, "cubic_forces_at_classical_thermal_displacements_percent_of_harmonic": 13, "four_phonon_percent_of_heat_carrying_phonons_scattering": 20, "tunnelling_percent_of_conductivity": 15}, "structure": {"cell": {"a": 15.841, "b": 6.256, "c": 8.019}, "sites": [["W", "4c", 0.0606, 0.25, 0.2356], ["W", "4c", 0.1975, 0.25, 0.597], ["P", "4c", 0.2449, 0.25, 0.003], ["P", "4c", 0.4153, 0.25, 0.5915], ["O", "4c", 0.1043, 0.25, 0.6985], ["O", "4c", 0.1525, 0.25, 0.0399], ["O", "4c", 0.157, 0.25, 0.376], ["O", "4c", 0.2617, 0.25, 0.8148], ["O", "4c", 0.3278, 0.25, 0.5176], ["O", "4c", 0.4813, 0.25, 0.453], ["O", "4c", 0.4881, 0.25, 0.1097], ["O", "8d", 0.0683, 0.5556, 0.206], ["O", "8d", 0.2095, 0.556, 0.5818]], "relaxed_in": "r²SCAN", "starting_structure": "a calculated one from the Materials Project"}, "ground_state": {"method": "r²SCAN", "program": "dft", "energy_above_hull_meV_per_atom": 0, "magnetic_order": "none"}, "notes_on_the_results": {"notes": ["The conductivity would be 25% higher without four-phonon scattering, and unchanged in the relaxation-time approximation.", "Our own correction for the longest sound waves, which phono3py's mesh samples poorly, gives 12% of the conductivity.", "The grains' walls are taken to scatter every phonon. The conductivity in grains includes 0.46 W/(m K) of tunnelling, which was calculated again with the walls' scattering added to the modes' widths. The values by axis within one grain include tunnelling.", "Tunnelling isn't calculated again for the mean values without four-phonon scattering and with one isotope of each element, but is held at 0.46 W/(m K).", "By the fitted force constants, the lowest optical mode at Γ is 36 cm⁻¹, moving the atoms mostly along b, with 52% of its kinetic energy on W (47% on W2) and 38% on O (15% on O4 and 12% on O9); and the lowest mode of the waves that double the cell, at q = (1/2, 0, 0), is 25 cm⁻¹, with 62% of its kinetic energy on W (36% on W2 and 25% on W1) and 29% on O. Under 40 cm⁻¹ the fit can be off by tens of cm⁻¹, and can hide a weak instability. A mode can be low because its atoms are heavy, so these shares needn't show which atom is held most loosely.", "A separate calculation of its harmonic spectrum, by frozen waves, found no imaginary mode at its own wavevectors."]}, "run_times": {"this_property": ["Drawing of randomly displaced supercells: 6 s on 4 vCPUs (Intel Xeon).", "r²SCAN single point, 40 runs: from 13 s (240 atoms, 1 k-point) to 56 s (300 atoms, 2 k-points) on 16 vCPUs, summing to 22 min.", "r²SCAN DFPT permittivity and Born charges with their ground state (60 atoms, 12 k-points, further k-points of its own for the field's response): 78 s on 16 vCPUs (AMD EPYC).", "phono3py and FourPhonon, phonon Boltzmann transport with three-phonon scattering and randomly sampled four-phonon processes, after a fit of force constants to given forces (60 atoms, 75 three-phonon q-points): 17 min on 16 vCPUs (Intel Xeon).", "Together these used 11 vCPU-hours."]}}